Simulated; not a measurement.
{"guest": "Mg", "face": "CoSi₂(111)", "about": "Mg in place of Si, from the face inwards. That bears on whether it gathers at the face of a growing film of CoSi2, or is buried in it. The face was cut from the crystal with a = 5.35 Å, with Si outermost. ", "method": "Plane-wave PAW DFT in VASP 6.6.1, with its usual datasets at 450 eV. rev-vdW-DF2 made the structures, from the proposals of the learned potential PET-MAD. RPBE, BEEF-vdW and r²SCAN+rVV10 are single points on those, with all lengths scaled to each one's own lattice. The face is an ideal one, in a small cell with no other defect, and energies are electronic unless they say otherwise. The slab is Co16Si32, 10.7 Å thick with its lowest 12 atoms held, in a cell of 0.50 nm² by 24.3 Å. Its k-mesh is 3×3 for structures and 5×5 for energies, which are extrapolated from a Gaussian smearing of 0.2 eV, and have a dipole correction. The slab's runs have no spin, and each state was tested for a magnet from one start in rev-vdW-DF2. Against rev-vdW-DF2's, lengths are +0.7% in RPBE, +0.2% in BEEF-vdW, -0.7% in r²SCAN+rVV10. The guest is counted from solid Mg, and the atom that it replaces from solid Si, which needn't be in equilibrium with this compound.", "search": "One Si atom was replaced in each of 4 of its planes. At each site, PET-MAD relaxed 32 starts up to 1.5 Å off the site, and DFT the lowest one or two that stayed within 2.4 Å of it and left the other atoms on theirs. Any structure in which whole planes of the film had slid was set aside, even if lower, since these values are for the unfaulted film. The guest may be lower between the atoms, on top of the face, or where a neighbour has filled the site, none of which is sought here, and nor is any barrier.", "known_errors": ["Our check against measurements, mostly quoted ones, had only lone atoms in pure metals, with no halogen and only two on a lattice site. It added the interstitials' zero-point energies. For the deepest H's energy against the enthalpy of solution in the bulk, in 14 cases (H), rev-vdW-DF2 was off by a mean 0.11 eV (24% of their mean size), and by 21% in the changes between them, which met our mark. The first figure is 42% in RPBE, 52% in BEEF-vdW and 23% in r²SCAN+rVV10. For the face's state against the deepest, beside the enthalpy of segregation, in 15 cases (C, S, Si and H), rev-vdW-DF2 was off by a mean 0.29 eV (23% of their mean size), and by 56% in the changes between them, which missed our mark. The first figure is 25% in RPBE, 25% in BEEF-vdW and 30% in r²SCAN+rVV10. Those on a lattice site were off by 0.70 eV (50%) and 0.75 eV (79%), against measurements that we had marked beforehand as weak.", "In random samples, the differences between a case's states and tops moved by a mean 0.01 eV (1% of their mean size) and at most 0.10 eV, in 174 cases, with two more k-points each way in rev-vdW-DF2. Lone atoms' formation energies then moved by a mean 0.01 eV (1% of their mean size) and at most 0.14 eV, in 171 cases. The Bader charges' grid wasn't tested.", "Our DFT code, a second code with its own datasets, differed on the energies between states and tops by a mean 0.02 eV (1% of their mean size) and at most 0.14 eV, in 122 cases, and in r²SCAN+rVV10 by a mean 0.02 eV (1% of their mean size) and at most 0.15 eV, in 122 cases. It didn't repeat the formation energies.", "On lattice sites, a larger slab moved those differences in rev-vdW-DF2 by a mean 0.11 eV (13% of their mean size) and at most 0.53 eV, in 18 cases, and the formation energies by a mean 0.09 eV (5% of their mean size) and at most 0.59 eV, in 20 cases.", "Between the atoms, a larger slab moved those differences in rev-vdW-DF2 by a mean 0.08 eV (4% of their mean size) and at most 0.37 eV, in 9 cases, and the formation energies by a mean 0.05 eV (4% of their mean size) and at most 0.20 eV, in 9 cases.", "With three times the starts, on the same potential, 1 of 119 states and 1 of 15 tops were new or over 0.05 eV lower."], "sites": [{"site_under_the_outermost_atoms_Å": 0.0, "the_guest_lies": "in the site", "formation_energy_eV": {"rev-vdW-DF2": 0.38, "RPBE": 0.52, "BEEF-vdW": 0.43, "r²SCAN+rVV10": 0.57, "range": "0.19 eV, 40% of their mean size", "signs": "agree"}, "energy_over_that_at_6.1_Å_eV": {"rev-vdW-DF2": -0.79, "RPBE": -0.71, "BEEF-vdW": -0.78, "r²SCAN+rVV10": -0.94, "range": "0.23 eV, 29% of their mean size", "signs": "agree"}, "in_rev-vdW-DF2": {"move_off_the_site_Å": 0.56, "height_over_the_clean_face's_outermost_atoms_Å": 0.56, "nearest_neighbours_Å": {"Co": [2.57, 2.57, 2.57], "Si": [2.96, 2.96, 2.96]}, "bader_charge_e": 1.27, "largest_move_of_a_film_atom_Å": 0.05, "it_and_its_neighbours_Å": "Mg 0.00 0.00 0.56; Co 0.00 -2.22 -0.72; Co 1.92 1.11 -0.72; Co -1.92 1.11 -0.72; Si 0.00 2.17 -1.46; Si -1.88 -1.08 -1.46; Si 1.88 -1.08 -1.46"}}, {"site_under_the_outermost_atoms_Å": 1.5, "the_guest_lies": "in the site", "formation_energy_eV": {"rev-vdW-DF2": 1.28, "RPBE": 1.41, "BEEF-vdW": 1.34, "r²SCAN+rVV10": 1.61, "range": "0.33 eV, 23% of their mean size", "signs": "agree"}, "energy_over_that_at_6.1_Å_eV": {"rev-vdW-DF2": 0.12, "RPBE": 0.18, "BEEF-vdW": 0.13, "r²SCAN+rVV10": 0.1, "range": "0.08 eV, 60% of their mean size", "signs": "agree"}, "in_rev-vdW-DF2": {"move_off_the_site_Å": 0.05, "height_over_the_clean_face's_outermost_atoms_Å": -1.41, "nearest_neighbours_Å": {"Co": [2.42, 2.42, 2.42, 2.45], "Si": [2.66, 2.66, 2.66, 2.7, 2.7, 2.7]}, "bader_charge_e": 1.48, "largest_move_of_a_film_atom_Å": 0.18, "it_and_its_neighbours_Å": "Mg 0.00 0.00 -1.41; Co -1.97 -1.14 -0.60; Co 1.97 -1.14 -0.60; Co 0.00 2.28 -0.60; Co 0.00 0.00 -3.86; Si 0.00 -2.24 0.03; Si -1.94 1.12 0.03; Si 1.94 1.12 0.03; Si 0.00 2.20 -2.98; Si 1.91 -1.10 -2.98; Si -1.91 -1.10 -2.98"}}, {"site_under_the_outermost_atoms_Å": 4.5, "the_guest_lies": "in the site", "formation_energy_eV": {"rev-vdW-DF2": 1.17, "RPBE": 1.25, "BEEF-vdW": 1.22, "r²SCAN+rVV10": 1.53, "range": "0.36 eV, 28% of their mean size", "signs": "agree"}, "energy_over_that_at_6.1_Å_eV": {"rev-vdW-DF2": 0.01, "RPBE": 0.02, "BEEF-vdW": 0.01, "r²SCAN+rVV10": 0.02, "range": "0.01 eV, of values near zero", "signs": "too near zero to tell"}, "in_rev-vdW-DF2": {"move_off_the_site_Å": 0.05, "height_over_the_clean_face's_outermost_atoms_Å": -4.48, "nearest_neighbours_Å": {"Co": [2.42, 2.42, 2.42, 2.43], "Si": [2.7, 2.7, 2.7, 2.72, 2.72, 2.72]}, "bader_charge_e": 1.48, "largest_move_of_a_film_atom_Å": 0.15, "it_and_its_neighbours_Å": "Mg 0.00 0.00 -4.48; Co 1.98 -1.14 -3.69; Co 0.00 2.29 -3.69; Co -1.98 -1.14 -3.69; Co 0.00 0.00 -6.91; Si -1.91 1.10 -2.92; Si 0.00 -2.20 -2.92; Si 1.91 1.10 -2.92; Si 0.00 2.20 -6.08; Si 1.90 -1.10 -6.08; Si -1.90 -1.10 -6.08"}}, {"site_under_the_outermost_atoms_Å": 6.1, "the_guest_lies": "in the site", "formation_energy_eV": {"rev-vdW-DF2": 1.17, "RPBE": 1.23, "BEEF-vdW": 1.21, "r²SCAN+rVV10": 1.51, "range": "0.34 eV, 27% of their mean size", "signs": "agree"}, "in_rev-vdW-DF2": {"move_off_the_site_Å": 0.03, "height_over_the_clean_face's_outermost_atoms_Å": -6.06, "nearest_neighbours_Å": {"Co": [2.42, 2.42, 2.42, 2.44], "Si": [2.71, 2.71, 2.71, 2.71, 2.71, 2.71]}, "bader_charge_e": 1.48, "largest_move_of_a_film_atom_Å": 0.16, "it_and_its_neighbours_Å": "Mg 0.00 0.00 -6.06; Co -1.98 1.14 -6.86; Co 0.00 -2.28 -6.86; Co 1.98 1.14 -6.86; Co 0.00 0.00 -3.62; Si 0.00 2.20 -7.65; Si 1.90 -1.10 -7.65; Si -1.90 -1.10 -7.65; Si 1.90 1.10 -4.47; Si 0.00 -2.20 -4.47; Si -1.90 1.10 -4.47"}}], "doubts": ["Some of these results are doubtful; see the notes after them."], "notes_on_the_results": {"doubts": ["The state at 1.5 Å isn't the lowest that was found. A structure with the guest over 2.4 Å from the site lies 0.25 eV lower, in rev-vdW-DF2 on the structures' mesh, and such structures weren't sought for themselves."]}, "run_times": ["rev-vdW-DF2 single points on a crystal at several volumes in VASP, 3 runs (2 to 3 atoms): 390 to 495 s each on 16 vCPUs (AMD EPYC).", "RPBE single points on a crystal at several volumes in VASP, 3 runs (2 to 3 atoms): 23 to 37 s each on 16 vCPUs (AMD EPYC).", "BEEF-vdW single points on a crystal at several volumes in VASP, 3 runs (2 to 3 atoms): 395 to 449 s each on 16 vCPUs (AMD EPYC).", "r²SCAN+rVV10 single points on a crystal at several volumes in VASP, 3 runs (2 to 3 atoms): 148 to 367 s each on 16 vCPUs (AMD EPYC).", "a search with the learned potential PET-MAD, 5 runs (48 atoms): 41 to 71 s each on 16 vCPUs (AMD EPYC).", "rev-vdW-DF2 relaxation of a slab in VASP, with the learned potential PET-MAD choosing the steps, 7 runs (48 atoms): 265 to 443 s each on 16 vCPUs (AMD EPYC).", "rev-vdW-DF2 single point on a slab in VASP, with Bader's charges by critic2, 5 runs (48 atoms): 264 to 617 s each on 16 vCPUs (AMD EPYC).", "RPBE, BEEF-vdW and r²SCAN+rVV10 single points on a slab in VASP, 5 runs (48 atoms): 1,640 to 2,867 s each on 16 vCPUs (AMD EPYC).", "rev-vdW-DF2 test for spin in VASP, 5 runs (48 atoms): 452 to 995 s each on 16 vCPUs (AMD EPYC, Intel Xeon)."]}